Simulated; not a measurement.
{"formula": "ZnCoF5", "space_group": "P2_1/c", "property": "effective masses", "method": {"name": "r²SCAN+U without spin–orbit coupling or phonons, as the bare bands' conductivity masses, averaged over each edge's carriers at 300 K", "program": "The DFT code and BoltzTraP2 26.3.1"}, "notes": ["A carrier's mass is the harmonic mean over directions.", "The distance to the next band is the least at one k-point, among the states within 0.1 eV of the edge.", "The moments are held in their order, which a real crystal may have lost at 300 K. Another order, even of nearly the same energy, can halve or double a heavy mass.", "Values are capped at 50 mₑ. A heavier mass is only rough, and the interpolation's noise can make it far too light.", "These masses can depend strongly on the U, and with the same U two codes differed by a quarter in one of our tests. Real carriers in such a crystal may hop as small polarons, which are left out.", "Coordinates of k are in the reciprocal axes of the conventional cell.", "The remaining notes are on the crystal's structure and ground state.", "In our tests on five chlorides and bromides, the gap in r²SCAN with a U was up to 1.5 eV too narrow. We have tested no fluoride, whose gap may be several eV too narrow.", "r²SCAN+U can choose the wrong magnetic order, or give one to a crystal that really has none."], "caution": "Some of these results are doubtful; see the notes after them.", "structure": {"cell": {"a": 5.034, "b": 9.684, "c": 7.316, "beta": 111.18}, "sites": [["Zn", "4e", -0.0208, -0.0094, 0.2222], ["Co", "4e", 0.4211, 0.2484, 0.0871], ["F", "4e", 0.0976, 0.1183, 0.0427], ["F", "4e", 0.2338, 0.6522, 0.861], ["F", "4e", 0.1832, 0.109, 0.4637], ["F", "4e", 0.3612, 0.5944, 0.2999], ["F", "4e", 0.3886, 0.1814, 0.8276]], "relaxed_in": "r²SCAN+U (U = 2.3 eV on Co)", "starting_structure": "a calculated one from the Alexandria database"}, "values": {"electron_mass_mₑ": "over 50", "electron_masses_by_direction_mₑ": {"along b": "over 50", "at 19° from the normal to the bc plane": "over 50", "at 19° from c": "over 50"}, "electron_density_of_states_mass_mₑ": 33, "effective_density_of_conduction_states_at_300_K_per_cm3": 4.7e+21, "conduction_bottom_at": "Γ", "distance_to_the_next_conduction_band_of_its_spin_eV": 0.0, "hole_mass_mₑ": 12, "hole_masses_by_direction_mₑ": {"along b": 5.8, "at 10° from the normal to the bc plane": 15, "at 10° from c": 50}, "hole_density_of_states_mass_mₑ": 13, "effective_density_of_valence_states_at_300_K_per_cm3": 1.2e+21, "valence_top_at": "zone-boundary point k = (0.5, 0, −0.5)", "distance_to_the_next_valence_band_of_its_spin_eV": 0.0}, "ground_state": {"method": "r²SCAN+U", "program": "dft", "energy_above_hull_meV_per_atom": 40, "magnetic_order": "antiferromagnetic"}, "notes_on_the_results": {"notes": ["Electrons, whose edge lies at Γ: 120 mₑ along b, 140 at 19° from the normal to the bc plane and 160 at 19° from c, with a harmonic mean of 140. Their density-of-states mass, with all bands and valleys, is 32.6 mₑ. At the edge's own wavevector, the next band of its spin lies 0.05 eV higher. Among the states within 0.1 eV of the edge, that vertical distance falls to zero.", "The gap of these bands, 2.44 eV, is well under HSE06's, 4.15, but HSE06 can overstate the gaps of such compounds, so either may be the nearer.", "The remaining notes are on the crystal's structure and ground state.", "Another structure of this formula, one from the Materials Project in space group P-1, lies 7 meV per atom below the crystal."], "on_the_method": {"known_error": "We have no test on magnets or on bands as narrow as its electrons' and holes', whose masses depend strongly on the functional and the U, and whose real carriers often hop as small polarons."}}, "run_times": {"this_property": ["r²SCAN+U single point with band energies, 9 runs (28 atoms, 120 k-points, spin-polarised): from 56 s (bands at 56 k-points) to 3.2 min (bands at 160 k-points) on 16 vCPUs (Intel Xeon), summing to 20 min.", "BoltzTraP2, band interpolation and Boltzmann transport (28 atoms, 20 bands, 528 irreducible k-points): 9 s on 4 vCPUs (AMD EPYC).", "Together these used 5.4 vCPU-hours."]}}